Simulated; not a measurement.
{"formula": "Ca3Mg2Ag4", "space_group": "C2/m", "property": "Bader charges", "method": {"name": "r²SCAN, with Bader's analysis of the density", "program": "our DFT code", "known_error": "In our tests on over 100 crystals, our DFT code's and VASP's mean charges of an element differed by 0.01 e in the median, and by about 0.3 e at most, in perchlorates, where our DFT code's match a calculation with all the electrons."}, "notes": ["Sites are numbered by element in the order of the structure's list, and are given only where an element's atoms differ by 0.05 e or more.", "A Bader charge is not an oxidation state: in a salt it's usually smaller, and in an alloy it also counts how the atoms share the space.", "Our own script averages the atoms' charges, and gives any maximum of the density on a bond between two like atoms of a non-metal or metalloid to those atoms.", "Electrons between the atoms, as in an electride, count as an atom's unless the density has a maximum there."], "structure": {"cell": {"a": 10.74, "b": 4.584, "c": 9.203, "beta": 96.74}, "sites": [["Ca", "2a", 0, 0, 0], ["Ca", "4i", 0.3738, 0, 0.6134], ["Mg", "4i", 0.3203, 0, 0.2206], ["Ag", "4i", 0.0835, 0, 0.6315], ["Ag", "4i", 0.2765, 0, 0.9153]], "relaxed_in": "r²SCAN", "starting_structure": "a calculated one from the Alexandria database"}, "values": {"mean_charges_e": {"Ca": 1.36, "Mg": 1.2, "Ag": -1.62}, "charges_of_unlike_sites_e": {"Ca1": 1.42, "Ca2": 1.33, "Ag1": -1.74, "Ag2": -1.51}, "mean_basin_volumes_Å3": {"Ca": 16.4, "Mg": 11.8, "Ag": 38.0}}, "ground_state": {"method": "r²SCAN", "program": "our DFT code", "energy_above_hull_meV_per_atom": 28, "magnetic_order": "none"}, "run_times": {"this_property": ["Our DFT code, r²SCAN single point with Bader charges (9 atoms, 432 k-points): 15 s on 16 vCPUs (AMD EPYC)."]}}